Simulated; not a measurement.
{"material": "amorphous SiO₂/largely crystalline HfO₂ with an oxide layer of 50% Al and 50% Sn", "family": "dipole layers between amorphous silica and largely crystalline hafnia", "design": {"dopant": "Al", "codopant": "Sn", "share": 50}, "added_cations_1e14_per_cm2": {"Al": 3.63, "Sn": 3.63}, "method": "Learned potentials made this structure. NEP89 quenched the two films, and PET-MAD relaxed them, and then, with every mass set to 25 u, melted the middle of the stack at 5000 K, held it at 3200 K for 4.5 ps, cooled it to 1400 K in 9 ps and then to 100 K, and relaxed it. r²SCAN at 500 eV (PAW, Γ point, dipole correction) then relaxed it for up to 12 steps, towards 0.12 eV/Å. Atoms tagged 0 stayed where the potentials put them, and those tagged 2 moved as one body. The undoped stacks' and crystalline oxides' values were calculated beforehand in the DFT code, with the same PAW files. A threshold shift is the vacuum step of a blank, which is the same stack with a layer of HfO₂, less this stack's.", "check_against_measurements": "This method missed its check: for six elements, differences between mean shifts were 0.32 V off, where 0.25 was allowed and predicting no change gives 0.44. That supports a large change's direction, and not its size. The other quantities are unchecked. Measured with Al alone, in other stacks: +40 mV for each 10¹⁴/cm² (Suarez-Segovia et al., IEEE Electron Device Letters), and +0.12 V for 0.56 nm of its oxide (Zheng et al., IEEE Transactions on Electron Devices, 2022). No measured shift was compared for Sn.", "limits": "There is no silicon channel, gate metal or fixed charge, and the layer was put at the interface by hand. The potentials have no explicit long-range electrostatics. PET-MAD's energies favour large dipoles more than r²SCAN's do, so it probably exaggerates differences between layers. The slab's free faces can set its gap. The melt's height is fixed by an assumed volume for each oxide, which the added thickness mostly repeats.", "note": "This is one small glass. Its step scatters from glass to glass by 0.6 to 1.2 V, depending on the layer, so only the mean of many is a prediction. A state's shares are as the DFT code divides it among the atoms, and another division would give other shares.", "zero_of_the_shifts": "The blank only adds HfO₂ to HfO₂, which should shift nothing, yet its vacuum step lies 0.26 ± 0.05 V from that of the stack with no layer, for an unknown cause. So the zero of these shifts is unsure by about that much, and those from the blank were mostly more negative than the measured ones.", "threshold_shift_of_all_cells_V": {"mean": 0.034, "standard_error": 0.079, "cells": 118, "mean_from_the_stack_with_no_layer": 0.298}, "r2SCAN": {"vacuum_step_hafnia_less_silica_eV": -1.37, "slab_gap_eV": 3.168, "highest_filled_state_shares": {"O": 0.95, "Si": 0.0, "Hf": 0.05, "Sn": 0.0, "Al": 0.0}, "lowest_empty_state_shares": {"O": 0.59, "Si": 0.04, "Hf": 0.05, "Sn": 0.32, "Al": 0.0}, "threshold_shift_V": -0.238, "largest_force_left_eV_per_angstrom": 0.089, "dopants": {"Al": {"effective_coordination_number": 4.17, "oxygen_bond_angstrom": 1.79, "share_of_its_oxygens_on_Si": 0.47, "share_of_its_oxygens_on_Hf": 0.67}, "Sn": {"effective_coordination_number": 4.29, "oxygen_bond_angstrom": 1.979, "share_of_its_oxygens_on_Si": 0.6, "share_of_its_oxygens_on_Hf": 0.27}}, "Si_O_Si_bridges": 39, "oxygens_on_one_Si": 18, "O_O_bonds": 0}, "structure_from_the_learned_potentials": {"cell_angstrom": [10.5, 10.5, 29.0], "elements": "O O O Si O Si O Si O O O Si Si O Si O Si O O Si O O O Si Si O O O Si Si O Si O Si O Si O Si O Si O O Si O Si O O O O Si O O O O O O O O O O Si O Si O Si O O O O O Si O Hf Hf O Hf O O O O O O Hf O Hf Hf O Hf O Hf O O O O O Hf Hf Hf O O Hf O Hf O O O O Hf Hf O O O Hf O O O Hf O O Hf O O O Hf O O O O O O Hf O Hf O O O Hf O O Hf O O Hf O O O O O Sn O Sn Al O O Al O O O O Sn Sn O O Al O Al", "tags": "1110100110100011111010010000001110010101011001001011010100111100100011102221121221221211112211121112121211212121221211222122212121112122121212211111111111111111111111", "positions_angstrom": [[2.932, 5.617, 10.108], [3.737, 4.265, 12.474], [4.576, 0.092, 9.891], [3.048, 6.274, 8.589], [5.998, 6.251, 10.166], [3.704, 4.766, 6.124], [3.866, 1.414, 7.634], [5.678, 9.718, 10.715], [1.226, 0.811, 12.813], [5.513, 8.206, 5.509], [6.546, 4.678, 12.175], [8.765, 9.824, 6.442], [5.03, 0.634, 8.451], [2.208, 0.648, 5.685], [1.746, 9.968, 12.053], [6.562, 0.312, 11.458], [5.696, 7.415, 9.102], [7.18, 0.858, 15.284], [8.433, 1.48, 10.008], [8.962, 6.721, 6.633], [3.248, 7.284, 12.834], [8.94, 5.704, 7.912], [10.147, 10.12, 5.597], [2.174, 6.626, 13.833], [7.987, 1.631, 8.428], [7.657, 6.452, 5.662], [0.04, 3.918, 9.07], [5.44, 9.821, 7.559], [5.764, 9.775, 5.952], [8.961, 4.293, 8.709], [3.191, 9.888, 12.751], [8.644, 7.603, 15.587], [0.608, 1.387, 9.29], [3.611, 1.467, 6.034], [2.461, 5.691, 5.521], [4.147, 8.63, 12.976], [8.666, 0.412, 7.631], [8.066, 0.916, 11.494], [1.766, 6.825, 7.767], [0.758, 10.245, 9.253], [6.324, 6.992, 7.706], [7.814, 4.344, 9.888], [3.522, 4.236, 10.818], [6.371, 1.542, 8.501], [6.106, 6.777, 6.101], [8.979, 10.238, 12.09], [8.414, 3.063, 7.779], [5.112, 5.533, 5.698], [1.882, 10.057, 10.438], [1.471, 6.856, 6.158], [6.452, 8.751, 9.66], [10.042, 9.259, 9.689], [4.819, 0.511, 5.357], [2.923, 1.894, 14.769], [8.879, 8.308, 7.038], [5.027, 3.865, 10.231], [3.632, 4.993, 7.744], [3.628, 3.132, 5.711], [0.826, 8.668, 12.402], [0.094, 2.994, 11.432], [1.462, 1.377, 14.315], [8.999, 6.076, 16.072], [1.202, 9.896, 6.104], [1.726, 8.403, 5.624], [6.376, 4.734, 10.549], [1.096, 9.805, 7.708], [4.09, 7.516, 8.787], [7.354, 10.024, 5.625], [8.089, 2.139, 12.553], [2.421, 3.126, 10.303], [0.838, 2.83, 10.002], [10.402, 6.494, 5.891], [4.015, 9.453, 23.209], [9.271, 9.448, 23.221], [5.161, 0.7, 23.643], [10.356, 1.283, 17.291], [1.511, 4.365, 19.981], [0.235, 2.448, 21.824], [7.144, 7.946, 16.122], [5.487, 5.952, 21.824], [5.157, 4.202, 23.638], [3.871, 2.937, 19.017], [4.011, 5.949, 23.208], [8.017, 2.448, 21.638], [8.165, 2.443, 19.486], [1.352, 0.7, 22.106], [8.492, 0.538, 18.061], [5.277, 4.019, 18.301], [4.382, 3.758, 16.31], [8.111, 6.038, 19.51], [0.238, 9.449, 21.826], [8.012, 5.951, 21.637], [1.322, 7.656, 19.958], [9.126, 2.725, 16.19], [1.787, 0.607, 19.986], [1.347, 7.698, 22.102], [2.068, 9.276, 19.105], [5.396, 7.516, 18.348], [9.013, 7.747, 19.111], [2.721, 0.704, 23.582], [1.983, 2.504, 19.403], [10.414, 7.694, 23.636], [2.537, 6.061, 19.437], [5.157, 7.7, 23.64], [6.344, 9.4, 18.138], [7.068, 0.785, 20.05], [7.975, 0.7, 23.6], [8.146, 4.481, 16.731], [4.012, 2.449, 23.211], [4.602, 1.052, 17.001], [2.76, 5.946, 21.619], [5.922, 6.166, 14.193], [1.348, 4.198, 22.104], [2.766, 9.46, 21.621], [4.944, 8.814, 14.332], [5.492, 9.453, 21.829], [6.493, 0.724, 17.088], [8.692, 6.77, 11.402], [2.718, 4.201, 23.577], [9.269, 2.445, 23.221], [0.232, 5.947, 21.821], [8.959, 4.45, 18.589], [7.972, 7.7, 23.594], [6.603, 4.2, 22.12], [10.414, 4.197, 23.639], [2.128, 5.936, 17.569], [2.765, 2.447, 21.62], [6.747, 3.859, 15.131], [2.718, 7.702, 23.572], [0.509, 10.016, 17.897], [7.919, 9.418, 19.401], [3.773, 8.14, 19.206], [9.266, 5.946, 23.22], [8.517, 7.555, 13.943], [7.971, 4.199, 23.594], [8.021, 9.457, 21.638], [4.724, 4.531, 14.295], [10.418, 0.697, 23.641], [6.791, 4.087, 19.994], [6.607, 0.701, 22.123], [8.916, 4.443, 13.725], [5.491, 2.45, 21.83], [6.602, 7.701, 22.121], [6.679, 7.615, 19.986], [0.471, 2.681, 14.374], [9.73, 8.653, 16.023], [6.883, 2.71, 17.815], [10.207, 2.206, 19.057], [7.766, 5.982, 13.027], [1.679, 7.646, 15.017], [9.595, 8.498, 11.47], [2.765, 7.028, 16.388], [4.564, 7.186, 16.518], [1.044, 5.785, 13.056], [3.413, 2.197, 16.439], [4.512, 5.707, 19.059], [5.134, 8.594, 11.714], [6.785, 5.714, 17.861], [2.308, 8.639, 17.134], [8.022, 2.442, 14.456], [0.208, 4.043, 13.023], [3.12, 5.673, 14.832], [0.839, 0.335, 15.446], [5.707, 7.593, 15.233], [1.834, 2.146, 17.388], [0.872, 9.148, 16.2]]}, "structure_after_r2SCAN": {"cell_angstrom": [10.5, 10.5, 29.0], "elements": "O O O Si O Si O Si O O O Si Si O Si O Si O O Si O O O Si Si O O O Si Si O Si O Si O Si O Si O Si O O Si O Si O O O O Si O O O O O O O O O O Si O Si O Si O O O O O Si O Hf Hf O Hf O O O O O O Hf O Hf Hf O Hf O Hf O O O O O Hf Hf Hf O O Hf O Hf O O O O Hf Hf O O O Hf O O O Hf O O Hf O O O Hf O O O O O O Hf O Hf O O O Hf O O Hf O O Hf O O O O O Sn O Sn Al O O Al O O O O Sn Sn O O Al O Al", "tags": "1110100110100011111010010000001110010101011001001011010100111100100011102221121221221211112211121112121211212121221211222122212121112122121212211111111111111111111111", "positions_angstrom": [[2.89, 5.618, 10.092], [3.654, 4.305, 12.429], [4.558, 0.083, 9.88], [3.048, 6.274, 8.589], [5.983, 6.262, 10.165], [3.704, 4.766, 6.124], [3.866, 1.414, 7.634], [5.678, 9.747, 10.711], [1.146, 0.905, 12.709], [5.513, 8.206, 5.509], [6.476, 4.696, 12.143], [8.765, 9.824, 6.442], [5.03, 0.634, 8.451], [2.208, 0.648, 5.685], [1.684, 10.049, 11.991], [6.536, 0.386, 11.418], [5.694, 7.426, 9.096], [6.905, 1.037, 15.134], [8.447, 1.494, 9.994], [8.962, 6.721, 6.633], [3.166, 7.406, 12.727], [8.94, 5.704, 7.912], [10.147, 10.12, 5.597], [2.056, 6.779, 13.709], [7.987, 1.631, 8.428], [7.657, 6.452, 5.662], [0.04, 3.918, 9.07], [5.44, 9.821, 7.559], [5.764, 9.775, 5.952], [8.961, 4.293, 8.709], [3.141, 10.003, 12.656], [8.523, 7.75, 15.439], [0.567, 1.401, 9.282], [3.611, 1.467, 6.034], [2.461, 5.691, 5.521], [4.07, 8.741, 12.931], [8.666, 0.412, 7.631], [8.049, 0.952, 11.472], [1.766, 6.825, 7.767], [0.716, 10.263, 9.228], [6.324, 6.992, 7.706], [7.791, 4.351, 9.876], [3.484, 4.235, 10.781], [6.371, 1.542, 8.501], [6.106, 6.777, 6.101], [8.92, 10.261, 12.097], [8.414, 3.063, 7.779], [5.112, 5.533, 5.698], [1.855, 10.07, 10.384], [1.471, 6.856, 6.158], [6.448, 8.755, 9.674], [9.993, 9.295, 9.678], [4.819, 0.511, 5.357], [2.832, 1.969, 14.664], [8.879, 8.308, 7.038], [4.989, 3.868, 10.196], [3.632, 4.993, 7.744], [3.628, 3.132, 5.711], [0.774, 8.747, 12.369], [0.062, 3.056, 11.415], [1.363, 1.5, 14.202], [8.811, 6.213, 15.939], [1.202, 9.896, 6.104], [1.726, 8.403, 5.624], [6.34, 4.73, 10.514], [1.096, 9.805, 7.708], [4.09, 7.516, 8.787], [7.354, 10.024, 5.625], [8.094, 2.205, 12.49], [2.406, 3.107, 10.277], [0.819, 2.832, 10.002], [10.402, 6.494, 5.891], [3.767, 9.616, 23.05], [9.024, 9.611, 23.062], [4.913, 0.863, 23.484], [10.151, 1.392, 17.126], [1.267, 4.524, 19.824], [-0.013, 2.611, 21.666], [7.045, 8.15, 15.969], [5.239, 6.115, 21.665], [4.91, 4.365, 23.48], [3.638, 3.088, 18.868], [3.763, 6.112, 23.05], [7.769, 2.611, 21.479], [7.951, 2.597, 19.343], [1.104, 0.863, 21.948], [8.281, 0.624, 17.883], [5.07, 4.151, 18.187], [4.201, 3.892, 16.206], [7.895, 6.193, 19.364], [-0.01, 9.612, 21.667], [7.765, 6.114, 21.479], [1.081, 7.816, 19.794], [8.935, 2.844, 16.047], [1.537, 0.77, 19.835], [1.099, 7.861, 21.944], [1.862, 9.434, 18.976], [5.152, 7.644, 18.268], [8.781, 7.89, 18.945], [2.473, 0.867, 23.423], [1.744, 2.666, 19.252], [10.166, 7.857, 23.478], [2.303, 6.217, 19.286], [4.909, 7.863, 23.481], [6.1, 9.523, 17.997], [6.837, 0.939, 19.873], [7.728, 0.863, 23.441], [7.966, 4.625, 16.614], [3.764, 2.612, 23.052], [4.387, 1.193, 16.951], [2.512, 6.109, 21.461], [5.799, 6.32, 14.081], [1.101, 4.361, 21.945], [2.518, 9.624, 21.462], [4.773, 8.95, 14.33], [5.244, 9.616, 21.671], [6.274, 0.851, 16.958], [8.676, 6.788, 11.338], [2.47, 4.364, 23.418], [9.021, 2.608, 23.062], [-0.016, 6.11, 21.662], [8.749, 4.589, 18.473], [7.724, 7.863, 23.436], [6.355, 4.363, 21.961], [10.166, 4.36, 23.48], [1.933, 6.105, 17.414], [2.517, 2.61, 21.462], [6.566, 4.011, 15.018], [2.47, 7.865, 23.413], [0.333, 10.142, 17.745], [7.687, 9.564, 19.24], [3.538, 8.255, 19.124], [9.019, 6.109, 23.061], [8.403, 7.678, 13.795], [7.723, 4.362, 23.435], [7.773, 9.62, 21.48], [4.591, 4.661, 14.219], [10.171, 0.86, 23.482], [6.562, 4.236, 19.839], [6.359, 0.864, 21.965], [8.794, 4.554, 13.649], [5.244, 2.613, 21.672], [6.354, 7.864, 21.962], [6.468, 7.76, 19.847], [0.422, 2.831, 14.308], [9.648, 8.765, 15.845], [6.683, 2.837, 17.672], [9.974, 2.336, 18.882], [7.64, 6.084, 12.933], [1.573, 7.816, 14.884], [9.539, 8.532, 11.454], [2.629, 7.18, 16.256], [4.428, 7.294, 16.416], [0.932, 5.914, 12.943], [3.225, 2.337, 16.339], [4.286, 5.834, 18.936], [5.16, 8.658, 11.758], [6.584, 5.852, 17.704], [2.195, 8.805, 17.008], [7.814, 2.591, 14.344], [0.092, 4.17, 12.958], [2.988, 5.831, 14.724], [0.7, 0.466, 15.313], [5.592, 7.719, 15.159], [1.624, 2.294, 17.243], [0.77, 9.292, 16.053]]}, "run_times": ["melt and quench of 2 cells with the learned potential PET-MAD, 64 runs (166 atoms): 2,218 to 4,771 s each on 4 vCPUs (AMD EPYC, Intel Xeon).", "r²SCAN relaxation, 128 runs (166 atoms): 93 to 1,556 s each on 16 vCPUs (AMD EPYC, Intel Xeon).", "HSE06 single point, 4 runs (166 atoms): 420 to 564 s each on 16 vCPUs (AMD EPYC)."]}